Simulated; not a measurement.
{"formula": "AuTeI", "space_group": "P2_1/c", "property": "relaxed structure and ground state", "method": {"name": "r²SCAN", "program": "dft", "spin_orbit_shift_from": {"band gap": "r²SCAN+SOC", "formation energy": "r²SCAN+SOC"}, "in_general": "The crystal is relaxed with density functional theory in a plane-wave PAW code, using r²SCAN, a meta-GGA functional, with spin. DFT starts from a learned potential's guess (PET-MAD or PET-OMat) where that lies near the starting structure, and from the starting structure too where the guess goes far. A few collinear magnetic orders are tried wherever a moment survives, and the relaxation keeps the starting symmetry unless such an order lowers it. All this is at 0 K, for perfectly ordered crystals, without zero-point energy, spin–orbit coupling, a Hubbard U or long-range dispersion forces."}, "structure": {"cell": {"a": 7.676, "b": 7.826, "c": 7.3, "beta": 105.89}, "sites": [["Au", "4e", 0.0375, 0.135, 0.2673], ["Te", "4e", 0.1598, 0.6374, 0.9861], ["I", "4e", 0.313, 0.0806, 0.1094]], "relaxed_in": "r²SCAN", "starting_structure": "a measured one from the Crystallography Open Database", "before_relaxation": {"space_group": "P2_1/c", "cell": {"a": 7.313, "b": 7.624, "c": 7.255, "beta": 106.26}, "sites": [["Au", "4e", 0.0346, 0.1395, 0.263], ["Te", "4e", 0.172, 0.6301, 0.991], ["I", "4e", 0.3242, 0.0857, 0.1108]]}}, "values": {"volume_Å3_per_atom": 35.15, "density_g_per_cm3": 7.11, "formation_energy_eV_per_atom": -0.164, "cohesive_energy_eV_per_atom": 2.48, "band_gap_eV": 1.16, "least_direct_gap_eV": 1.2, "formation_energy_with_spin_orbit_eV_per_atom": -0.157, "band_gap_with_spin_orbit_eV": 0.99, "magnetic_order": "none"}, "measured": ["Measured at an unlisted temperature: a = 7.313 Å, b = 7.624 Å, c = 7.255 Å and β = 106.26° (Fenner and Mootz, Journal of Solid State Chemistry, 1978; COD 1510182). The relaxed volume is 8.6% larger. In the measured cell, the relaxed fractional coordinates put every atom within 0.11 Å of its measured place."], "notes_on_the_results": {"notes": ["Relaxed AuTeI: space group P2_1/c, 12 atoms in the primitive cell, 35.15 Å³ per atom, 7.11 g/cm³", "Neighbours: Au has 3 Te (1 at 2.65, 1 at 2.68 and 1 at 2.71 Å) and 2 I at 2.70 and 3.57 Å [AuTe₃I square, angles 77 to 100°; 1 more I at 3.69 Å]. Te has 3 Au (1 at 2.65, 1 at 2.68 and 1 at 2.71 Å). I has 2 Au at 2.70 and 3.57 Å (80° apart). The shortest Au–Au distance is 3.95 Å.", "The strongest bonds, judged by their lengths, form layers, and the shortest contact between those is I–I at 3.86 Å.", "DFT ends in this structure both from the starting structure and from a learned potential's guess.", "Formation energy: −0.164 eV per atom, from fcc Au (space group Fm-3m), trigonal Te (space group P3_121) and solid I₂ (space group Cmce).", "Magnetism: no moments survive from a start with parallel spins.", "Band gap (r²SCAN): 1.16 eV, indirect, from a point near k = (0.1, 0.33, −0.24) to a point near k = (0.04, 0.39, 0.01). At their nearest, the two edges' k-points lie 0.21 Å⁻¹ apart. The least direct gap is 1.20 eV, at a point near k = (0, 0.39, 0.06). Here k is in the reciprocal axes of the conventional cell.", "Band gap in r²SCAN, with spin–orbit coupling: 0.99 eV, against 1.16 eV without it. With it the least direct gap is 1.06 eV.", "In r²SCAN the coupling raises the formation energy by 0.007 eV per atom, to −0.157."]}, "run_times": {"this_calculation": ["r²SCAN single point, 3 runs (12 atoms): from 15 s (3×3×3 k-mesh, spin-polarised) to 24 s (16 k-points) on 4 vCPUs, summing to 54 s.", "r²SCAN relaxation, 2 runs (12 atoms): 23 s (3×3×3 k-mesh, 9 steps) and 24 s (96 k-points, 5 steps) on 16 vCPUs (AMD EPYC).", "r²SCAN relaxation, 2 runs (12 atoms, 16 k-points, 6 steps): 13 to 21 s each on 4 vCPUs (AMD EPYC).", "r²SCAN single point with band energies, 2 runs (12 atoms, 24 k-points): 8 s (bands at 51 k-points) and 23 s (bands at 82 k-points) on 16 vCPUs.", "r²SCAN single point with band energies (12 atoms, 24 k-points, bands at 26 k-points): 21 s on 4 vCPUs (AMD EPYC).", "r²SCAN+SOC single point with band energies, 2 runs (12 atoms, 16 k-points): 15 s (with a search for the band edges over many further k-points) and 16 s (bands at 16 k-points) on 16 vCPUs (Intel Xeon).", "Together these used 36 vCPU-minutes."]}}